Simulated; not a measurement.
{"formula": "HgZn2NpO6", "space_group": "P-1", "property": "magnetic ground state among collinear orders", "method": {"name": "r²SCAN", "program": "dft", "known_error": "On compounds of Ce, Yb and the actinides in our tests, it told rightly whether a magnet has a net moment or is an antiferromagnet in 29 of 41, and gave moments to 30 of 43 that have no magnetic order."}, "notes": ["The moments are spins alone, and a site's is that within a sphere whose radius is about 0.4 of its atom's shortest bond.", "A label such as O1 counts that element's sites, in the structure's order.", "The values with spin–orbit coupling rest on a further run, with no atom moved and the spins started along c. All the others leave it out. A small change in an actinide's spin doesn't show that the coupling matters little.", "A partly filled 5f shell has several states in r²SCAN, and a calculation can end in one that is up to 0.1 eV per atom above the lowest, with another gap and another ranking of the magnetic orders.", "The moments on neptunium are the spins alone, without the orbital moment, which opposes the spin and is usually as large or larger. The real moments on neptunium, and their order, may be quite different, or they may vanish.", "r²SCAN puts the filled 5f levels of neptunium too high and the empty ones too low, so the real gap may be much wider than r²SCAN's, as it was by 1.5 to 2 eV in our tests of three dioxides.", "With spin–orbit coupling a gap in r²SCAN is usually too narrow, so it needn't be nearer the real one than the gap without."], "caution": "Some of these results are doubtful; see the notes after them.", "values": {"magnetic_order": "antiferromagnetic", "kind_of_order_is_decided_in_this_method": true, "net_moment_μB_per_formula_unit": 0.0, "site_moments_μB": {"Np": [0.96, -0.96], "O1": [0.04, -0.04], "O3": [0.04, -0.04]}, "with_spin_orbit": {"sizes_of_spin_moments_μB": {"Np": 0.88}}, "without_it_on_the_same_k_points": {"sizes_of_spin_moments_μB": {"Np": 0.96}}, "list_of_orders": [{"order": "the ground state's order (spins opposed in none of the Np–Np pairs at 5.53 Å, all at 5.76 Å and none at 5.82 Å)", "energy_meV_per_magnetic_atom": -1.1}, {"order": "spins opposed in all of the Np–Np pairs at 5.53 Å, none at 5.76 Å and none at 5.82 Å", "energy_meV_per_magnetic_atom": -0.8}, {"order": "spins opposed in none of the Np–Np pairs at 5.53 Å, all at 5.76 Å and all at 5.82 Å", "energy_meV_per_magnetic_atom": -0.7}, {"order": "spins opposed in all of the Np–Np pairs at 5.53 Å, none at 5.76 Å and all at 5.82 Å", "energy_meV_per_magnetic_atom": -0.6}, {"order": "parallel spins", "energy_meV_per_magnetic_atom": 0}]}, "structure": {"cell": {"a": 5.533, "b": 5.758, "c": 5.817, "alpha": 118.57, "beta": 97.33, "gamma": 108.33}, "sites": [["Hg", "1a", 0, 0, 0], ["Zn", "2i", 0.1691, 0.4958, 0.7159], ["Np", "1f", 0.5, 0, 0.5], ["O", "2i", 0.2268, 0.6349, 0.4661], ["O", "2i", 0.2384, 0.8304, 0.078], ["O", "2i", 0.3016, 0.2182, 0.6774]], "relaxed_in": "r²SCAN", "starting_structure": "a calculated one from the Alexandria database"}, "ground_state": {"method": "r²SCAN", "program": "dft", "energy_above_hull_meV_per_atom": 24}, "notes_on_the_results": {"notes": ["By their coarse meshes of k-points, the list's energies can be several meV off.", "Spins are parallel out to 5.53 Å, and opposed in all of the Np–Np pairs at 5.76 Å and in none at 5.82 Å. The spins form alternating (010) layers, 4.6 Å apart.", "This is the lowest state found from nine collinear starts. The list's distances and energies, per Np, are from rougher runs with fewer k-points, on the structure relaxed from parallel spins. With the full k-points, and relaxed only where that promised a gain, this state lies 1.1 meV per Np below parallel spins. Relaxing this order promised next to no gain, so its structure is the one to which the parallel start relaxed. The list leaves out further states, from −0.3 up."]}}